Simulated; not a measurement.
{"film": "amorphous InGaZnO₄ of low density (5.24 g/cm³)", "defect": "one added H", "method": "Plane-wave PAW DFT in VASP 6.6.1, with the potentials In_d, Ga_d_GW, Zn, O and H, at 450 eV, in a periodic amorphous cell of about 72 metal atoms, made self-consistent at the one k-point (¼, ¼, ¼). Each run begins with a rough one in PBEsol, which in a charged cell gives a BRMIX warning, as it starts from neutral atoms. Every run is a single point at a structure that r²SCAN relaxed in our DFT code, in a cell that a learned potential had quenched. A defect's structure is a minimum from a search about one site. It needn't be the lowest there, nor its charge the stable one. The cell has one defect for about 100 O, and a uniform background cancels any charge. Its O are matched to the perfect film's by the least movement, which also names any vacant site, and a distance from the defect is from the nearest of that site and its H. r²SCAN and LAK are meta-GGAs, and HSE06 is a screened hybrid. A quadrupole coupling, as NMR sees it, is C_Q = eQV_zz/h, where V_zz is the largest principal value in size of the electric field gradient at the nucleus, with the atoms at rest and no spin. η is that tensor's asymmetry, from 0 to 1, and near 1 the sign of C_Q means little. Q is 2.85783 for ²H, −25.58 for ¹⁷O, 772 for ¹¹⁵In, 107 for ⁷¹Ga and 122 for ⁶⁷Zn, in mb (Pyykkö, Mol. Phys. 116, 1328, 2018), the last good to 8%. The cores are frozen, so their polarisation is left out. The atoms described are any H, any hydroxyl's O, the nearest metal to any H on metal and, where electrons are trapped, the nearby metal or pair of metals whose spheres gain most s electrons in r²SCAN. Beside an H, those must also match the metals that hold the electrons in our DFT code. If that leaves no O or no metal, the most changed one is added, which is that within 4 Å whose 1s level the defect moves most, up or down. In, Ga and Zn count as bonded to O within 2.65, 2.35 and 2.5 Å, and to H within 2.45, 2.2 and 2.25, and H to O within 1.3.", "film's_making": "The film is modelled by 8 cubic, periodic and stoichiometric cells of 168 atoms, with no surface and no hydrogen of their own. A learned potential cooled each from a melt, at 10 K/ps from 1,900 to 700 K, in a swollen box that it then released, which left it less dense, with wider voids. r²SCAN relaxed the cells to zero pressure, though a cube keeps a shear stress of about 1 GPa, and aged them: it put a vacancy (neutral, and +2) or a proton at each O, or a hydride beside each metal atom, relaxed, undid that and relaxed again, and kept any form that was over 0.04 eV lower with no O–O or metal–metal bond. A wider search can still find lower ones. A sputtered or ALD film isn't made so, and its structure may differ.", "known_errors": "Against PySCF's r²SCAN with all electrons in 11 small molecules, the gradients at In, Ga and Zn were on average 10 to 12% too small with the usual potentials, and 2 to 4% with semicore ones, which free the next s and p shells. With either they were about 4% too small at O, and 3% too large at H. In four cells of amorphous InGaZnO₄, semicore potentials raised In's by 10%, Ga's by 9% and Zn's by 4%. No value here is corrected for that. In five defects' cells with the usual potentials, a cutoff of 600 eV or four k-points moved an element's in r²SCAN by under 1% on average. No larger cell was tried, and no second code has repeated a film.", "lab_check": "Against seven measured couplings of Zn, Ga and O in crystalline oxides and hydroxides, r²SCAN's median miss was 20%, which misses our bar of 15%, LAK's 20% and HSE06's 18%. r²SCAN's were 20 to 26% too small at three Ga, 43% at the one Zn, and up to 17% too large at three O. With semicore potentials, which we tried afterwards, its median miss was 18%. We found none at In or H, or in a film.", "series": "Quadrupole couplings: added H atoms in amorphous InGaZnO₄ of low density (5.24 g/cm³)", "cell": {"name": "cell 5, site 98", "atoms_with_no_defect": "In24 Ga24 Zn24 O96", "side_Å": 13.19, "film's_density_g/cm³": 5.24}, "charge": "−1", "hydrogen_is": "H on metal", "atoms_within_4_Å_of_the_defect_or_described_below,_by_their_numbers_in_this_cell,_xyz_in_Å": "H 168: 0.00 0.00 0.00; Ga 32: 1.28 -0.08 -0.96; Ga 40: -1.13 1.16 -0.77; O 165: -0.32 -0.95 2.02; O 129: 0.54 1.83 -1.48; O 122: 1.26 -2.02 -0.63; O 153: -1.54 1.67 0.99; O 86: -1.74 -0.30 -1.79; Ga 31: -0.54 0.84 2.35; Zn 57: 1.30 -1.92 1.31; O 97: 1.16 1.48 2.17; O 98: 2.88 0.20 -0.07; Zn 48: 2.80 0.45 1.86; O 146: 2.13 -0.24 -2.62; Zn 66: -3.15 -1.26 -0.91; In 21: 1.47 3.34 -0.43; O 102: -2.22 2.33 -1.78; In 7: -1.62 -2.55 2.12; O 152: 0.15 -3.57 1.35; O 99: 2.71 -1.43 2.57", "about_this_form": ["This form came from a search for H on metal, which usually isn't the lowest at this charge: in r²SCAN a hydroxyl beside a metal–metal bond is often lower."], "nuclei": [{"nucleus": "²H of atom 168", "is": "an H on metal", "neighbours_(and_how_many_O_each_metal_has)": "Ga at 1.61 Å (4 O), Ga at 1.79 Å (4 O); nearest O at 2.26 and 2.41 Å", "C_Q_MHz": {"r²SCAN": 0.061, "LAK": 0.064, "HSE06": 0.063}, "η": {"r²SCAN": 0.63, "LAK": 0.63, "HSE06": 0.63}}, {"nucleus": "¹⁷O of atom 122", "is": "the most changed O within 4 Å", "neighbours_(and_how_many_O_each_metal_has)": "Zn at 1.95 Å (4 O), Ga at 1.96 Å (4 O), In at 2.11 Å (5 O), In at 2.26 Å (6 O)", "from_the_defect_Å": 2.46, "in_the_perfect_film": "Ga at 1.85 Å (4 O), Zn at 1.97 Å (4 O), In at 2.15 Å (5 O), In at 2.38 Å (6 O)", "moved_from_there_Å": 0.13, "in_the_perfect_film_in_r²SCAN": {"C_Q_MHz": 4.12, "η": 0.44}, "C_Q_MHz": {"r²SCAN": 3.46, "LAK": 3.16, "HSE06": 3.64}, "η": {"r²SCAN": 0.24, "LAK": 0.25, "HSE06": 0.24}}, {"nucleus": "⁷¹Ga of atom 32", "is": "the nearest metal to an H on metal", "neighbours": "O at 1.85, 1.87, 1.96 and 2.11 Å; H at 1.61 Å; nearest metal Ga at 2.72 Å", "from_the_defect_Å": 1.61, "in_the_perfect_film": "O at 1.81, 1.85, 1.85 and 1.86 Å; nearest metal Zn at 2.89 Å", "moved_from_there_Å": 0.17, "in_the_perfect_film_in_r²SCAN": {"C_Q_MHz": -14.4, "η": 0.47}, "C_Q_MHz": {"r²SCAN": -22.4, "LAK": -22.6, "HSE06": -23.1}, "η": {"r²SCAN": 0.2, "LAK": 0.2, "HSE06": 0.22}}], "other_atoms_within_4_Å": {"columns": "the atom (and its neighbours), its distance from the defect in Å, C_Q in MHz in the perfect film in r²SCAN, the same here in r²SCAN, LAK and HSE06, and η here in r²SCAN", "rows": ["Ga 40 (4 O and 1 H, was 4 O) 1.79 -21.6 11.5 11.6 11.9 0.68", "O 165 (InGaZn) 2.26 3.77 5.00 4.71 5.19 0.53", "O 129 (In2Ga2, was InGa2) 2.41 5.80 -1.88 -1.73 -2.01 0.63", "O 153 (InGa2) 2.48 5.27 5.23 4.81 5.44 0.26", "O 86 (InGaZn) 2.52 4.46 4.49 4.23 4.60 0.20", "Ga 31 (4 O) 2.55 12.0 6.1 6.2 6.6 0.92", "Zn 57 (4 O) 2.66 -19.7 20.4 20.8 20.6 0.84", "O 97 (InGaZn) 2.87 4.74 4.06 3.70 4.29 0.55", "O 98 (InGaZn) 2.89 5.49 5.37 5.10 5.54 0.26", "Zn 48 (4 O) 3.39 10.5 -9.0 -9.1 -9.5 0.39", "O 146 (In3Ga) 3.39 2.29 2.14 2.08 2.18 0.28", "Zn 66 (4 O) 3.51 -23.0 -23.7 -24.0 -24.7 0.76", "In 21 (5 O) 3.67 -168 -292 -290 -310 0.09", "O 102 (InGa2) 3.68 3.04 3.19 2.92 3.29 0.22", "In 7 (5 O) 3.69 -223 -253 -251 -269 0.69", "O 152 (In2Zn2) 3.82 2.38 2.52 2.48 2.61 0.19", "O 99 (GaZn3) 4.00 2.35 2.42 2.28 2.48 0.45"]}, "run_times": ["r²SCAN ground state, with core levels and field gradients, in VASP, 2 runs (168 to 169 atoms): 650 to 764 s each on 16 vCPUs (AMD EPYC, Intel Xeon).", "LAK ground state, with core levels and field gradients, in VASP (169 atoms): 994 s on 16 vCPUs (AMD EPYC).", "HSE06 ground state, with core levels and field gradients, in VASP (169 atoms): 2,995 s on 16 vCPUs (AMD EPYC)."]}